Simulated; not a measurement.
{"formula": "FePt2Al4", "space_group": "R-3m", "property": "magnetic ordering temperature, exchange couplings and magnons", "method": {"name": "r²SCAN linear response, with a classical Monte Carlo", "program": "The DFT code and UppASD 6.0.2"}, "notes": ["The spins are turned slightly, with all the electrons free to relax, and the energy is mapped on E = −Σ J e·e over pairs of unit vectors, so a positive J favours parallel spins.", "The response is on a k-mesh of 440 points, with 152 empty bands and a smearing of 0.1 eV.", "The model leaves out anisotropy, which can hold a collinear order against a small gain.", "The Curie–Weiss temperature is much rougher than an ordering temperature, and can have the wrong sign where couplings compete.", "A coupling's neighbours are the number of such pairs that an atom of its first site has, on average.", "The values leave out spin–orbit coupling.", "The remaining notes are on the crystal's structure and ground state.", "r²SCAN puts the magnetic metals Cr, Fe and Co too low in energy beside many of their compounds, so one that has been made can seem unstable, most of all where that element is among its competing phases.", "A non-collinear magnetic order, of which none was calculated, may be lower.", "r²SCAN can give a metal moments that are too large, or that the real one lacks, and can choose the wrong order."], "caution": "Some of these results are doubtful; see the notes after them.", "structure": {"cell": {"a": 4.213, "c": 20.427}, "sites": [["Fe", "3a", 0, 0, 0], ["Pt", "6c", 0, 0, 0.252], ["Al", "6c", 0, 0, 0.1284], ["Al", "6c", 0, 0, 0.3795]], "relaxed_in": "r²SCAN", "starting_structure": "a guess, made by putting other elements into another crystal's structure, and relaxing or resizing it with learned potentials"}, "values": {"neel_temperature_K": null, "mean_field_temperature_K": null, "curie_weiss_temperature_K": -388, "model_keeps_the_order": false, "magnon_bandwidth_meV": null, "mean_spins_with_what_they_induce_μB": {"Fe": 1.91}, "chief_couplings": [{"pair": "Fe–Fe", "distance_Å": 4.21, "neighbours": 4, "spins": "opposed", "J_meV": -30.9}, {"pair": "Fe–Fe", "distance_Å": 4.21, "neighbours": 2, "spins": "parallel", "J_meV": 17.3}, {"pair": "Fe–Fe", "distance_Å": 7.23, "neighbours": 2, "spins": "parallel", "J_meV": 7.7}, {"pair": "Fe–Fe", "distance_Å": 7.23, "neighbours": 4, "spins": "opposed", "J_meV": 0.2}, {"pair": "Fe–Fe", "distance_Å": 7.3, "neighbours": 2, "spins": "parallel", "J_meV": 4.4}, {"pair": "Fe–Fe", "distance_Å": 7.3, "neighbours": 4, "spins": "opposed", "J_meV": -1.6}, {"pair": "Fe–Fe", "distance_Å": 8.37, "neighbours": 2, "spins": "parallel", "J_meV": -6.1}, {"pair": "Fe–Fe", "distance_Å": 8.37, "neighbours": 4, "spins": "parallel", "J_meV": -2.1}, {"pair": "Fe–Fe", "distance_Å": 8.43, "neighbours": 4, "spins": "parallel", "J_meV": 1.7}, {"pair": "Fe–Fe", "distance_Å": 8.43, "neighbours": 2, "spins": "parallel", "J_meV": -1.0}, {"pair": "Fe–Fe", "distance_Å": 9.37, "neighbours": 4, "spins": "parallel", "J_meV": -2.5}, {"pair": "Fe–Fe", "distance_Å": 9.37, "neighbours": 8, "spins": "opposed", "J_meV": -1.4}]}, "ground_state": {"method": "r²SCAN", "program": "dft", "energy_above_hull_meV_per_atom": 3, "magnetic_order": "antiferromagnetic"}, "notes_on_the_results": {"notes": ["In this calculation it is a metal.", "All of one atom's couplings add up to: Fe +174 meV. In such a sum each counts as positive where it favours this order. The model fades them out between 7 and 14 Å, and each sum is of the faded ones, though the chief couplings are given whole. Pairs that the crystal's symmetry relates have different couplings in this order, which no Heisenberg model on a rigid lattice would give. One cause may be that the order strains the cell, so that the pairs' lengths differ from those listed by up to 0.17 Å. The couplings are therefore averaged, and then add up to: Fe +13.7 meV. In the model, parallel spins lie 57 meV per spin above this order, with the structure held.", "Cooled in UppASD, the model ends in a spiral or canted state, 19 meV per spin below this order. That gain is 73.9% of the cooled state's energy. In that state the Fe–Fe pairs at 7.23 Å that are opposed in this order have a mean cosine of +0.89, and the Fe–Fe pairs at 8.37 Å that are parallel in this order have a mean cosine of −0.71. That is for the averaged couplings. With those that were calculated, a small turn lowers this order's energy.", "In a classical Monte Carlo (UppASD) the cooled state orders at 82 K, against 204 K in mean field. Since that state isn't the collinear order that was calculated, neither of its temperatures is given as a value. Couplings from small turns may not hold so far from the calculated order, so they suggest only that turning some spins would lower it.", "The remaining notes are on the crystal's structure and ground state.", "In its magnetic order, a distortion strains the crystal by up to 2.2% and shifts atoms by up to 0.07 Å, which is averaged out in the structure that is given."]}, "run_times": {"this_property": ["r²SCAN single point (14 atoms, 80 k-points, spin-polarised, light settings): 15 s on 4 vCPUs (AMD EPYC).", "r²SCAN single point with exchange couplings (14 atoms, 440 k-points, spin-polarised): 27 min on 16 vCPUs (AMD EPYC).", "UppASD, classical Heisenberg Monte Carlo temperature scan with the model's ground state (2 spins and 102 couplings per cell, supercells of some thousands of spins): 32 s on 16 vCPUs (AMD EPYC).", "Together these used 7.4 vCPU-hours."]}}